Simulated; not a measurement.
{"formula": "CsPbBr3", "space_group": "Pm-3m", "property": "electric field gradients and quadrupole couplings", "method": {"name": "r²SCAN+rVV10", "program": "dft", "known_error": "In our tests on 74 crystals, 83 quadrupole couplings of various elements lay typically 10% from the measured ones, and within 25% four times in five, though small ones can be far off."}, "notes": ["The gradients are for atoms at rest. Vzz is the tensor's principal value of largest size. A coupling is the size of eQVzz/h, for the isotope's tabulated quadrupole moment Q (Stone, IAEA, INDC(NDS)-0833, 2021).", "Spin–orbit coupling is left out, which can move the gradients at and beside Pb. In our tests it moved some heavy elements' by next to nothing, and Bi's in Bi₂Se₃ by over half.", "The remaining notes are on the crystal's structure and ground state.", "A real form can lie above another if it is made at high pressure or temperature. DFT can also misrank two forms, as r²SCAN puts rutile above anatase, and hcp Co above bcc.", "Without spin–orbit coupling, the gap in r²SCAN+rVV10 of a compound of Pb, Bi or Po can be far wider than the real one, as it is in PbTe and Bi₂Te₃.", "With spin–orbit coupling a gap in r²SCAN+rVV10 is usually too narrow, so it needn't be nearer the real one than the gap without."], "caution": "The crystal's structure or ground state is in some doubt; see the notes after the results.", "values": {"sites": {"Cs": {"Vzz_1e21_V_per_m2": 0.0}, "Pb": {"Vzz_1e21_V_per_m2": 0.0}, "Br": {"Vzz_1e21_V_per_m2": 18.6, "asymmetry": 0.0, "Vzz_axis": "along ⟨100⟩ (towards a neighbouring Pb)", "isotope": "79Br", "quadrupole_coupling_size_MHz": 139, "highest_NQR_line_MHz": 69.5}}}, "measured": ["Measured on CsPbBr3 (Pnma): NQR frequency 68.06 MHz (for Br, for ⁷⁹Br, the higher of two lines, at room temperature, by nuclear quadrupole resonance, on a powder)."], "structure": {"cell": {"a": 5.882}, "sites": [["Cs", "1a", 0, 0, 0], ["Pb", "1b", 0.5, 0.5, 0.5], ["Br", "3c", 0, 0.5, 0.5]], "relaxed_in": "r²SCAN+rVV10", "starting_structure": "a calculated one from the Materials Project"}, "ground_state": {"method": "r²SCAN+rVV10", "program": "dft", "energy_above_hull_meV_per_atom": 36, "magnetic_order": "none"}, "notes_on_the_results": {"notes": ["Among the atoms of Br, Vzz lies along 3 different directions.", "By Löwdin's projections, Br's p orbital along the axis of Vzz holds 1.66 electrons, and the two across it 1.89 each on average. These counts move charge from anions to cations, so they compare only between sites with like neighbours, and to about 0.03 electron. In our tests such counts followed large changes of a gradient, but not always those of about 10%.", "The remaining notes are on the crystal's structure and ground state.", "The crystal lies 36 meV per atom above another structure of this formula, one from the Materials Project in space group Pnma."]}, "run_times": {"this_property": ["r²SCAN+rVV10 single point with electric field gradients (5 atoms, 256 k-points): 5 s on 4 vCPUs (AMD EPYC).", "r²SCAN+rVV10 single point (5 atoms, 256 k-points): 5 s on 4 vCPUs (AMD EPYC).", "Together these used 40 vCPU-seconds."]}}